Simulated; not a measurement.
{"formula": "Ba5InGe2", "space_group": "I4/mcm", "property": "electric field gradients and quadrupole couplings", "method": {"name": "r²SCAN", "program": "dft", "known_error": "In our tests on 74 crystals, none a known magnet or with a U, 83 quadrupole couplings lay typically 10% from the measured ones, but small ones can be far off, and in four salts with nearly degenerate d orbitals Fe's Mössbauer splittings were mostly 1.6 to 3 times too large."}, "notes": ["The gradients are for atoms at rest. Vzz is the tensor's principal value of largest size. A coupling is the size of eQVzz/h, for the isotope's tabulated quadrupole moment Q (Stone, IAEA, INDC(NDS)-0833, 2021). A site's number counts its element's sites in the structure's order.", "Spin–orbit coupling is left out, which can move the gradients at and beside In. In our tests it moved some heavy elements' by next to nothing, and Bi's in Bi₂Se₃ by over half.", "The gradients are those of the magnetic state, whose order, uneven filling of the orbitals or slight distortion can give a site a gradient or an asymmetry that the structure's symmetry forbids. Where it makes a site's atoms differ, the largest is given. An NQR line leaves out the hyperfine field of that order, which would split it."], "caution": "Some of these results are doubtful; see the notes after them.", "values": {"sites": {"Ba1": {"Vzz_1e21_V_per_m2": 12.1, "asymmetry": 0.0, "isotope": "137Ba", "quadrupole_coupling_size_MHz": 68.9, "highest_NQR_line_MHz": 34.5}, "Ba2": {"Vzz_1e21_V_per_m2": -5.19, "asymmetry": 0.76, "isotope": "137Ba", "quadrupole_coupling_size_MHz": 29.6, "highest_NQR_line_MHz": 16.2}, "In": {"Vzz_1e21_V_per_m2": -10.7, "asymmetry": 0.0, "Vzz_axis": "along c", "isotope": "115In", "quadrupole_coupling_size_MHz": 201, "highest_NQR_line_MHz": 33.4}, "Ge": {"Vzz_1e21_V_per_m2": 10.0, "asymmetry": 0.04, "isotope": "73Ge", "quadrupole_coupling_size_MHz": 47.6, "highest_NQR_line_MHz": 7.93}}}, "structure": {"cell": {"a": 8.718, "c": 17.383}, "sites": [["Ba", "4c", 0, 0, 0], ["Ba", "16l", 0.1758, 0.6758, 0.1346], ["In", "4a", 0, 0, 0.25], ["Ge", "8h", 0.3931, 0.8931, 0]], "relaxed_in": "r²SCAN", "starting_structure": "a calculated one from the Alexandria database"}, "ground_state": {"method": "r²SCAN", "program": "dft", "energy_above_hull_meV_per_atom": 32, "magnetic_order": "ferromagnetic"}, "notes_on_the_results": {"notes": ["By Löwdin's projections, In's p orbital along the axis of Vzz holds 0.91 electrons, and the two across it 0.76 each on average. These counts move charge from anions to cations, so they compare only between sites with like neighbours, and to about 0.03 electron. In our tests an imbalance of under 0.2 electron followed the gradient poorly.", "At Ba1, Ba2 and Ge, a coarser mesh of k-points may change the gradient by up to a quarter, or by 0.04 × 10²¹ V/m² where it is small.", "The remaining notes are on the crystal's structure and ground state.", "DFT often gives a metal weak moments that the real one lacks, so this one's may not be real."]}, "run_times": {"this_property": ["r²SCAN single point with electric field gradients, 2 runs (16 atoms, spin-polarised): 40 s (147 k-points) and 68 s (288 k-points) on 16 vCPUs (AMD EPYC).", "r²SCAN single point (16 atoms, 128 k-points, spin-polarised): 70 s on 16 vCPUs (AMD EPYC).", "Together these used 47 vCPU-minutes."]}}